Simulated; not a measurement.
{"formula": "Y2OBr3", "space_group": "C2/m", "property": "Bader charges", "method": {"name": "r²SCAN+rVV10, with Bader's analysis of the density", "program": "our DFT code", "known_error": "In our tests on over 100 crystals, our DFT code's and VASP's mean charges of an element differed by 0.01 e in the median, and by about 0.3 e at most, in perchlorates, where our DFT code's match a calculation with all the electrons."}, "notes": ["Sites are numbered by element in the order of the structure's list, and are given only where an element's atoms differ by 0.05 e or more.", "A Bader charge is not an oxidation state: in a salt it's usually smaller, and in an alloy it also counts how the atoms share the space.", "Our own script averages the atoms' charges, and gives any maximum of the density on a bond between two like atoms of a non-metal or metalloid to those atoms.", "The remaining notes are on the crystal's structure and ground state.", "The gap of a halide in r²SCAN+rVV10 is typically 25 to 35% too narrow, by our tests."], "structure": {"cell": {"a": 16.691, "b": 3.913, "c": 10.774, "beta": 121.07}, "sites": [["Y", "4i", 0.0772, 0, 0.455], ["Y", "4i", 0.3694, 0, 0.2197], ["O", "4i", 0.0809, 0, 0.6683], ["Br", "4i", 0.1635, 0, 0.0137], ["Br", "4i", 0.2749, 0, 0.3838], ["Br", "4i", 0.4536, 0, 0.7677]], "relaxed_in": "r²SCAN+rVV10", "starting_structure": "a calculated one from the Alexandria database"}, "values": {"mean_charges_e": {"Y": 1.94, "O": -1.49, "Br": -0.75}, "charges_of_unlike_sites_e": {"Y1": 1.83, "Y2": 2.05}, "mean_basin_volumes_Å3": {"Y": 15.1, "O": 14.1, "Br": 34.7}, "electrons_outside_the_atoms_per_formula_unit": 0.16}, "ground_state": {"method": "r²SCAN+rVV10", "program": "our DFT code", "energy_above_hull_meV_per_atom": 11, "magnetic_order": "none"}, "notes_on_the_results": {"notes": ["The density has maxima away from the nuclei, whose 0.16 electrons per formula unit belong to no atom."]}, "run_times": {"this_property": ["Our DFT code, r²SCAN+rVV10 single point with Bader charges (12 atoms, 144 k-points): 15 s on 16 vCPUs (Intel Xeon)."]}}